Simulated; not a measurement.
{"formula": "Ta3NbPt", "space_group": "P2_1/m", "property": "orbital make-up of the electronic states", "method": {"name": "r²SCAN, with Löwdin's projections of the states", "program": "our DFT code", "known_error": "In our tests on 61 crystals, our DFT code and VASP agreed within 0.05 eV on a centre and 1 point on a share nine times in ten, but another choice of orbitals often changes a share by 10 to 60% of itself, and typically moves a centre by 0.1 eV, or by 0.3 for an early metal's d and 0.7 for a metal's p."}, "notes": ["Our DFT code projects the states on free atoms' orbitals, made orthogonal by Löwdin's method, and our own script averages over energy, so counts and shares are approximate.", "A shell's centre is the mean energy of the middle 80% of its filled states, over all its element's atoms, and its marks are the means around their 10% and 90% points. Its count includes its share of the bonds, so a formally empty shell has one too.", "Energies are from the Fermi level, and states are counted down to −12 eV, or −17 for Ta 5d and Nb 4d. A shell may have gaps between its marks, so its centre is a mean and needn't be a level. Weight in a distant band can pull a mark far out, and the centre too.", "Densities of states are of both spins, and are converged to about 5%, except beside narrow peaks and in dips. Those at the Fermi level are averaged over about 0.1 eV, so beside a steep edge they take in its tail.", "The rest of the states lies in shells that aren't named, such as most elements' outer s, or in no orbital, as between the atoms. Most metals' empty p shells aren't projected on, so their neighbours' counts and shares take in part of that weight.", "These states are calculated without spin–orbit coupling, which would split Pt 5d and Ta 5d."], "structure": {"cell": {"a": 7.122, "b": 3.377, "c": 7.215, "beta": 90.51}, "sites": [["Ta", "2e", 0.1488, 0.25, 0.0482], ["Ta", "2e", 0.3464, 0.25, 0.4462], ["Ta", "2e", 0.7522, 0.25, 0.2599], ["Nb", "2e", 0.5497, 0.25, 0.8482], ["Pt", "2e", 0.9484, 0.25, 0.6622]], "relaxed_in": "r²SCAN", "starting_structure": "a calculated one from the Alexandria database"}, "values": {"filled_shells": {"Ta 5d": {"electrons_per_atom": 4.0, "centre_eV": -2.2, "lower_mark_eV": -4.9, "upper_mark_eV": -0.5}, "Nb 4d": {"electrons_per_atom": 4.3, "centre_eV": -1.91, "lower_mark_eV": -3.9, "upper_mark_eV": -0.5}, "Pt 5d": {"electrons_per_atom": 8.8, "centre_eV": -4.2, "lower_mark_eV": -5.6, "upper_mark_eV": -1.9}}, "states_at_the_fermi_level_per_eV_per_atom": 0.63, "mean_states_per_eV_per_atom_in_ranges_from_the_fermi_level": {"−1.5 to 0 eV": 1.04, "−0.3 to 0 eV": 0.72, "0 to 0.3 eV": 0.65, "0 to 1.5 eV": 0.66}, "shares_at_the_fermi_level_percent": {"Ta 5d": 58, "Nb 4d": 18, "Pt 5d": 8, "the rest": 16}, "states_at_the_fermi_level_per_eV_per_atom_of_its_element": {"Ta 5d": 0.62, "Nb 4d": 0.57, "Pt 5d": 0.25}}, "ground_state": {"method": "r²SCAN", "program": "our DFT code", "energy_above_hull_meV_per_atom": 76, "magnetic_order": "none"}, "notes_on_the_results": {"notes": ["Within 1.5 eV of the Fermi level the density of states, per eV and atom and averaged over about 0.1 eV, is highest (1.48) at −1.45 eV. It stays above half of that from −2.08 to −0.18 eV, which reaches beyond those 1.5 eV. Within 1.5 eV of the Fermi level it is lowest (0.37) at +1.05 eV."]}, "run_times": {"this_property": ["Our DFT code, r²SCAN single point with density of states (10 atoms, 275 k-points, 1,539-point k-mesh for the density of states): 31 s on 16 vCPUs (AMD EPYC)."]}}